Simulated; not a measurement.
{"formula": "TlHg2MnCl8", "space_group": "P-1", "property": "electric field gradients and quadrupole couplings", "method": {"name": "r²SCAN+U+rVV10 (U = 1.7 eV on Mn)", "program": "dft", "known_error": "These runs use the DFT code's usual PAW data, as the ground state did."}, "notes": ["The gradients are for atoms at rest. Vzz is the tensor's principal value of largest size. A coupling is the size of eQVzz/h, for the isotope's tabulated quadrupole moment Q (Stone, IAEA, INDC(NDS)-0833, 2021). A site's number counts its element's sites in the structure's order.", "Spin–orbit coupling is left out, which can move the gradients at and beside Tl and Hg. In our tests it moved some heavy elements' by next to nothing, and Bi's in Bi₂Se₃ by over half.", "We haven't compared a gradient at Tl and Hg with measurement, so the known error doesn't cover it.", "The gradients are those of the magnetic state, whose order, uneven filling of the orbitals or slight distortion can give a site a gradient or an asymmetry that the structure's symmetry forbids. Where it makes a site's atoms differ, the largest is given. An NQR line leaves out the hyperfine field of that order, which would split it.", "The remaining notes are on the crystal's structure and ground state.", "In our tests on five chlorides and bromides, the gap in r²SCAN with a U was up to 1.5 eV too narrow.", "r²SCAN+U+rVV10 can choose the wrong magnetic order, or give one to a crystal that really has none."], "caution": "Some of these results are doubtful; see the notes after them.", "values": {"sites": {"Tl": {"Vzz_1e21_V_per_m2": -8.12, "asymmetry": 0.52}, "Hg": {"Vzz_1e21_V_per_m2": 21.8, "asymmetry": 0.41, "Vzz_axis": "at 89° to its shortest bond (to Cl)", "isotope": "201Hg", "quadrupole_coupling_size_MHz": 204, "highest_NQR_line_MHz": 105}, "Mn": {"Vzz_1e21_V_per_m2": 0.92, "asymmetry": 0.83, "isotope": "55Mn", "quadrupole_coupling_size_MHz": 7.38, "highest_NQR_line_MHz": 2.01}, "Cl1": {"Vzz_1e21_V_per_m2": 13.7, "asymmetry": 0.45, "isotope": "35Cl", "quadrupole_coupling_size_MHz": 27.1, "highest_NQR_line_MHz": 14.0}, "Cl2": {"Vzz_1e21_V_per_m2": -12.6, "asymmetry": 0.64, "isotope": "35Cl", "quadrupole_coupling_size_MHz": 24.9, "highest_NQR_line_MHz": 13.3}, "Cl3": {"Vzz_1e21_V_per_m2": 14.9, "asymmetry": 0.41, "isotope": "35Cl", "quadrupole_coupling_size_MHz": 29.5, "highest_NQR_line_MHz": 15.1}, "Cl4": {"Vzz_1e21_V_per_m2": 10.4, "asymmetry": 0.67, "isotope": "35Cl", "quadrupole_coupling_size_MHz": 20.5, "highest_NQR_line_MHz": 11.0}}}, "structure": {"cell": {"a": 6.331, "b": 6.133, "c": 8.783, "alpha": 112.89, "beta": 92.53, "gamma": 101.64}, "sites": [["Tl", "1a", 0, 0, 0], ["Hg", "2i", 0.4671, 0.721, 0.2261], ["Mn", "1b", 0, 0, 0.5], ["Cl", "2i", 0.0673, 0.6542, 0.2249], ["Cl", "2i", 0.2325, 0.8938, 0.6596], ["Cl", "2i", 0.2847, 0.2649, 0.4724], ["Cl", "2i", 0.506, 0.2876, 0.0897]], "relaxed_in": "r²SCAN+U+rVV10 (U = 1.7 eV on Mn)", "starting_structure": "a calculated one from the Alexandria database"}, "ground_state": {"method": "r²SCAN+U+rVV10", "program": "dft", "energy_above_hull_meV_per_atom": 65, "magnetic_order": "antiferromagnetic"}, "notes_on_the_results": {"notes": ["Where the asymmetry is near 1, Vzz's sign and axis say little.", "The remaining notes are on the crystal's structure and ground state.", "The crystal's relaxation moved far from the starting structure.", "The electrons with a U may settle in several states, and this is the lowest that a search found in this cell."]}, "run_times": {"this_property": ["r²SCAN+U+rVV10 single point with electric field gradients (24 atoms, 72 k-points, spin-polarised): 38 s on 16 vCPUs (Intel Xeon)."]}}